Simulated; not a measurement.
{"formula": "Ba4Sr2Y3Sb3O18", "space_group": "P1", "property": "elastic stiffness", "method": {"name": "r²SCAN, from the stresses under small strains with the atoms relaxed, at 0 K", "program": "dft", "known_error": "In our tests of r²SCAN on semiconductors and insulators without moments, the bulk modulus was typically 6% from the measured one (167 crystals), and the shear modulus 4%, mostly too high (57)."}, "notes": ["The values leave out spin–orbit coupling.", "The remaining notes are on the crystal's structure and ground state.", "The gap in r²SCAN is typically 20 to 30% too narrow, by our tests."], "caution": "Some of these results are doubtful; see the notes after them.", "values": {"bulk_modulus_GPa": null, "shear_modulus_GPa": null, "young_modulus_GPa": null, "poisson_ratio": null, "elastically_stable": null, "elastic_constants_GPa": null, "density_g_per_cm3": 6.19}, "structure": {"cell": {"a": 5.931, "b": 5.92, "c": 13.259, "alpha": 102.81, "beta": 103.1, "gamma": 90.27}, "sites": [["Ba", "1a", 0, 0, 0], ["Ba", "1a", 0.168, 0.1702, 0.3337], ["Ba", "1a", 0.3379, 0.3349, 0.6692], ["Ba", "1a", 0.6695, 0.6676, 0.3343], ["Sr", "1a", 0.5076, 0.4965, 0.0002], ["Sr", "1a", 0.8459, 0.8268, 0.6638], ["Y", "1a", 0.2554, 0.7532, 0.5022], ["Y", "1a", 0.5846, 0.0825, 0.1659], ["Y", "1a", 0.92, 0.4161, 0.8342], ["Sb", "1a", 0.0844, 0.5824, 0.1657], ["Sb", "1a", 0.4211, 0.9173, 0.8343], ["Sb", "1a", 0.7546, 0.2537, 0.5027], ["O", "1a", 0.1871, 0.6871, 0.3241], ["O", "1a", 0.1668, 0.7151, 0.8498], ["O", "1a", 0.218, 0.1863, 0.8364], ["O", "1a", 0.3048, 0.3303, 0.1672], ["O", "1a", 0.3048, 0.8151, 0.6775], ["O", "1a", 0.3322, 0.786, 0.1463], ["O", "1a", 0.525, 0.0339, 0.9911], ["O", "1a", 0.5179, 0.035, 0.519], ["O", "1a", 0.5334, 0.5052, 0.502], ["O", "1a", 0.6264, 0.6522, 0.8411], ["O", "1a", 0.6533, 0.1503, 0.3444], ["O", "1a", 0.6793, 0.1037, 0.8111], ["O", "1a", 0.8401, 0.371, 0.182], ["O", "1a", 0.8539, 0.3698, 0.6595], ["O", "1a", 0.8649, 0.8352, 0.1657], ["O", "1a", 0.9774, 0.0041, 0.5074], ["O", "1a", 0.9956, 0.4684, 0.4863], ["O", "1a", 0.9701, 0.479, 0.0091]], "relaxed_in": "r²SCAN", "starting_structure": "a calculated one from the Materials Project"}, "ground_state": {"method": "r²SCAN", "program": "dft", "energy_above_hull_meV_per_atom": 12, "magnetic_order": "none"}, "notes_on_the_results": {"notes": ["A strain of about 1% moves atoms by up to 0.28 Å, too far for the stresses to be taken as linear in it, so there are no reliable elastic constants. The crystal is very soft along that motion, or unstable. Atoms of the site O10, counting that element's sites in the structure's order, move furthest, one of them roughly along c, under the strain ε₅ = +1.5% (x along a and y in the plane of a and b).", "A linear fit to the stresses all the same gives, in GPa, C₁₁ = 225, C₁₂ = 103, C₁₃ = 100, C₂₂ = 221, C₂₃ = 100, C₃₃ = 231, C₄₄ = 71.5, C₅₅ = 54.2, C₆₆ = 86.1, C₁₄ = −3.5, C₁₅ = −11.7, C₁₆ = 7.3, C₂₄ = 7.5, C₂₅ = −1.4, C₂₆ = 3.6, C₃₄ = 2.1, C₃₅ = 7.1, C₃₆ = −25.7, C₄₅ = −4.3, C₄₆ = 5.1, C₅₆ = 0.6 (atoms relaxed under strains of about 1%, x along a and y in the plane of a and b). Hill's mean of those gives a bulk modulus of 142 GPa and a shear modulus of 65.1 GPa. These numbers may be far off, and don't count as results."]}, "run_times": {"this_property": ["r²SCAN relaxation in a fixed cell for the elastic constants, 8 runs (30 atoms, 50 k-points): from 3.0 min (6 steps) to 9.9 min (10 steps) on 4 vCPUs (Intel Xeon), summing to 44 min.", "r²SCAN relaxation in a fixed cell for the elastic constants, 3 runs (30 atoms, 50 k-points): from 6 s (6 steps) to 7 s (8 steps) on one H100 GPU, summing to 20 s.", "r²SCAN relaxation in a fixed cell for the elastic constants (30 atoms, 50 k-points, 7 steps): 2.6 min on 16 vCPUs (Intel Xeon).", "Together these used 3.6 vCPU-hours and 20 s of an H100."]}}